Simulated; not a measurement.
{"formula": "Sb3NS3", "space_group": "P6_3/m", "property": "orbital make-up of the electronic states", "method": {"name": "r²SCAN+rVV10, with Löwdin's projections of the states", "program": "our DFT code", "known_error": "In our tests on 61 crystals, our DFT code and VASP agreed within 0.05 eV on a centre and 1 point on a share nine times in ten, but another choice of orbitals often changes a share by 10 to 60% of itself, and typically moves a centre by 0.1 eV, or by 0.3 for an early metal's d and 0.7 for a metal's p."}, "notes": ["Our DFT code projects the states on free atoms' orbitals, made orthogonal by Löwdin's method, and our own script averages over energy, so counts and shares are approximate.", "A shell's centre is the mean energy of the middle 80% of its filled states, over all its element's atoms, and its marks are the means around their 10% and 90% points. Its count includes its share of the bonds, so a formally empty shell has one too.", "What a shell has below the lowest energy that is counted, as in the 2s bands of N, O and F, is left out, so its count can be short.", "Energies are from the valence-band top, and states are counted down to −12 eV, or −17 for Sb 5s. A shell may have gaps between its marks, so its centre is a mean and needn't be a level. Weight in a distant band can pull a mark far out, and the centre too.", "The shares of the highest filled and the lowest empty state are means over any states that are degenerate with them. Those within 0.3 eV can differ, since a flatter band nearby can outweigh that state.", "The rest of the states lies in shells that aren't named, such as most elements' outer s, or in no orbital, as between the atoms.", "These states are calculated without spin–orbit coupling, which would split Sb 5p.", "The remaining notes are on the crystal's structure and ground state.", "Without spin–orbit coupling, a narrow gap in r²SCAN+rVV10 of a compound of Sb, Te, Hg or Tl can be too wide as well as too narrow."], "structure": {"cell": {"a": 8.524, "c": 5.542}, "sites": [["Sb", "6h", 0.1032, 0.4194, 0.25], ["N", "2c", "1/3", "2/3", 0.25], ["S", "6h", 0.3928, 0.334, 0.25]], "relaxed_in": "r²SCAN+rVV10", "starting_structure": "a calculated one from the Alexandria database"}, "values": {"filled_shells": {"Sb 5s": {"electrons_per_atom": 1.8, "centre_eV": -8.06, "lower_mark_eV": -13.7, "upper_mark_eV": -1.2}, "Sb 5p": {"electrons_per_atom": 1.9, "centre_eV": -3.7, "lower_mark_eV": -5.7, "upper_mark_eV": -1.2}, "N 2p": {"electrons_per_atom": 4.3, "centre_eV": -3.77, "lower_mark_eV": -9.0, "upper_mark_eV": -1.3}, "S 3p": {"electrons_per_atom": 4.6, "centre_eV": -2.78, "lower_mark_eV": -6.0, "upper_mark_eV": -0.7}}, "shares_within_0.3_eV_of_the_valence_band_top_percent": {"S 3p": 54, "Sb 5p": 18, "Sb 5s": 17, "N 2p": 7, "the rest": 4}, "shares_within_0.3_eV_of_the_conduction_band_bottom_percent": {"Sb 5p": 72, "S 3p": 11, "Sb 5s": 2, "the rest": 15}, "shares_of_the_highest_filled_state_percent": {"S 3p": 60, "Sb 5s": 19, "Sb 5p": 16, "N 2p": 2, "the rest": 3}, "shares_of_the_lowest_empty_state_percent": {"Sb 5p": 80, "S 3p": 3, "the rest": 17}}, "ground_state": {"method": "r²SCAN+rVV10", "program": "our DFT code", "energy_above_hull_meV_per_atom": 103, "magnetic_order": "none"}, "run_times": {"this_property": ["Our DFT code, r²SCAN+rVV10 single point with density of states (14 atoms, 80 k-points, 640-point k-mesh for the density of states): 18 s on 16 vCPUs (AMD EPYC)."]}}